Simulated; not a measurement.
{"formula": "LaTa2Ru2", "space_group": "I4/mmm", "property": "Bader charges", "method": {"name": "r²SCAN, with Bader's analysis of the density", "program": "our DFT code", "known_error": "In our tests on over 100 crystals, our DFT code's and VASP's mean charges of an element differed by 0.01 e in the median, and by about 0.3 e at most, in perchlorates, where our DFT code's match a calculation with all the electrons."}, "notes": ["A Bader charge is not an oxidation state: in a salt it's usually smaller, and in an alloy it also counts how the atoms share the space.", "Our own script averages the atoms' charges, and gives any maximum of the density on a bond between two like atoms of a non-metal or metalloid to those atoms.", "Electrons between the atoms, as in an electride, count as an atom's unless the density has a maximum there.", "The values leave out spin–orbit coupling."], "structure": {"cell": {"a": 4.382, "c": 10.87}, "sites": [["La", "2a", 0, 0, 0], ["Ta", "4d", 0, 0.5, 0.25], ["Ru", "4e", 0, 0, 0.3751]], "relaxed_in": "r²SCAN", "starting_structure": "a calculated one from the Open Quantum Materials Database"}, "values": {"mean_charges_e": {"La": 1.44, "Ta": 0.93, "Ru": -1.66}, "mean_basin_volumes_Å3": {"La": 22.0, "Ta": 16.8, "Ru": 24.4}}, "ground_state": {"method": "r²SCAN", "program": "our DFT code", "energy_above_hull_meV_per_atom": 86, "magnetic_order": "none"}, "run_times": {"this_property": ["Our DFT code, r²SCAN single point with Bader charges (5 atoms, 864 k-points): 19 s on 4 vCPUs (AMD EPYC)."]}}